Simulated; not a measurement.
{"formula": "Fe7Al", "space_group": "I4/mmm", "property": "dilute substitutional solute", "of": {"solute": "Cu"}, "method": {"name": "r²SCAN supercell, relaxed in a fixed cell and corrected for its strain", "program": "dft", "known_error": "In pure non-magnetic metals, plain r²SCAN missed 22 measured heats of solution by 0.13 eV on average and up to 0.5, 32 changes of volume by 0.6 Å³ and up to 3.8, with transition metals' the worst, and 18 bindings with a vacancy by 0.07 eV and up to 0.2, and all three heats at saturation were 0.3 to 0.7 eV too high; no compound was checked; no magnet was checked in this functional."}, "notes": ["One atom of Cu took the place of one of Fe or Al in a ferromagnetic supercell of 72 atoms that repeats every 10.4 Å, and the atoms were relaxed in the fixed cell. Each of four unlike sites was calculated.", "An element's sites are numbered in the order in which the structure lists them.", "The remaining notes are on the crystal's structure and ground state.", "r²SCAN puts the magnetic metals Cr, Fe and Co too low in energy beside many of their compounds, so one that has been made can seem unstable, most of all where that element is among its competing phases.", "r²SCAN can give a metal moments that are too large, or that the real one lacks, and can choose the wrong order."], "values": {"replaces": "Fe", "site": ["Fe", "8g", 0, 0.5, 0.1286], "heat_of_solution_from_its_element_eV": 0.47, "chemical_potential_of_the_replaced_atom_for_that_heat_from_its_element_eV": 0.0, "heat_of_solution_at_saturation_eV": 0.47, "change_of_volume_Å3_per_solute_atom": 0.1}, "structure": {"cell": {"a": 4.067, "c": 11.473}, "sites": [["Fe", "2a", 0, 0, 0], ["Fe", "4e", 0, 0, 0.2523], ["Fe", "8g", 0, 0.5, 0.1286], ["Al", "2b", 0, 0, 0.5]], "relaxed_in": "r²SCAN", "starting_structure": "a calculated one from the Alexandria database"}, "ground_state": {"method": "r²SCAN", "program": "dft", "energy_above_hull_meV_per_atom": 5, "magnetic_order": "ferromagnetic"}, "notes_on_the_results": {"notes": ["Its heat of solution on Fe3 is 0.47 eV, counted from fcc Cu (space group Fm-3m). That is for the growth of the host that favours the solute most, with a chemical potential, counted from the element at 0 K, of 0.00 eV for Fe, in equilibrium with elemental Fe. The heat would be 0.53 eV on Al, 0.60 eV on Fe2 and 0.68 eV on Fe1, in the growth that favours each. None of the compounds of Cu that were calculated would form first in that growth, so the heat at saturation is the same. The higher the heat at saturation, the less dissolves.", "With the Cu on Fe3, relaxing moves the nearest atoms: 11 Fe by 0.01 Å outwards on average; 2 Al by under 0.01 Å. The Cu ends 0.04 Å off the site, and as nearest neighbours has 12 Fe at 2.49 to 2.93 Å and 2 Al at 2.49 Å. By the cell's stress and the host's bulk modulus, each atom of Cu would hardly change the crystal's volume, by 0.1 Å³. The Cu has next to no moment. It changes the crystal's net moment by −2.47 μB.", "On Al the Cu would change the volume by −1.3 Å³, has a moment of 0.16 μB along the host's, and has 14 Fe at 2.49 to 2.90 Å. On Fe2 it would change the volume by +0.3 Å³, has next to no moment, and has 13 Fe at 2.46 to 2.86 Å and 1 Al at 2.97 Å. On Fe1 it would change the volume by +2.3 Å³, has next to no moment, and has 10 Fe at 2.52 to 2.87 Å and 4 Al at 2.90 Å.", "No site between the atoms was calculated. Each cell was relaxed again after the Cu had been pushed 0.3 Å off its place, so that no symmetry could hold it. That gained no more than 0.02 eV. A lower form may still have been missed. Zero-point motion and the entropy of vibrations are left out."]}, "run_times": {"this_property": ["Choice of a supercell: 2 s on 16 vCPUs (AMD EPYC).", "r²SCAN single point (8 atoms, 1,728 k-points, spin-polarised): 38 s on 4 vCPUs (Intel Xeon 6975P-C).", "r²SCAN single point, 14 runs (spin-polarised): from 15 s (8 atoms, 1,728 k-points) to 12 min (72 atoms, 192 k-points) on 16 vCPUs, summing to 36 min.", "r²SCAN relaxation in a fixed cell, 12 runs (72 atoms, 3×3×3 k-mesh, spin-polarised): from 52 s (3 steps) to 8.8 min (5 steps) on 16 vCPUs, summing to 44 min.", "Together these used 21 vCPU-hours.", "Its runs, timed or not, include those on the perfect crystal, but not any shared ones behind its elements' energies and its competing phases."]}}